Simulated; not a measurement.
{"formula": "RbBCl3", "space_group": "Pnnm", "property": "band gap", "method": {"name": "HSE06, without phonons or spin–orbit coupling, but for the values that name the coupling", "program": "dft"}, "notes": ["Coordinates of k are in the reciprocal axes of the conventional cell."], "values": {"band_gap_eV": 6.21, "gap_type": "indirect", "valence_top_at": "zone-boundary point k = (0.5, 0.5, 0.5)", "conduction_bottom_at": "zone-boundary point k = (0, 0.5, 0.5)", "least_direct_gap_eV": 6.34, "least_direct_gap_at": "zone-boundary point k = (0.5, 0.5, 0)", "band_gap_with_spin_orbit_eV": 6.21}, "structure": {"cell": {"a": 7.26, "b": 9.838, "c": 6.771}, "sites": [["Rb", "4g", 0.0204, 0.2469, 0], ["B", "4g", 0.4027, 0.5479, 0], ["Cl", "4g", 0.4585, 0.7362, 0], ["Cl", "8h", 0.2443, 0.0118, 0.2743]], "relaxed_in": "r²SCAN+rVV10", "starting_structure": "a calculated one from the Alexandria database"}, "ground_state": {"method": "r²SCAN+rVV10", "program": "dft", "energy_above_hull_meV_per_atom": 16, "band_gap_eV": 5.33, "magnetic_order": "none"}, "notes_on_the_results": {"notes": ["Spin–orbit coupling doesn't change the gap in r²SCAN on this structure, and so is taken not to change HSE06's."], "on_the_method": {"known_error": "In our tests on 19 halides to which it gave over 6 eV, HSE06 was 2 eV narrower than the measured gap on average."}}, "run_times": {"this_property": ["HSE06 single point with band energies (20 atoms, 18 k-points, bands at 7 k-points): 55 s on 16 vCPUs (Intel Xeon).", "r²SCAN single point, 2 runs (20 atoms): 8 s (24 k-points) and 17 s (90 k-points) on 4 vCPUs (AMD EPYC).", "r²SCAN single point with band energies, 2 runs (20 atoms, 24 k-points): 11 s (bands at 33 k-points) and 12 s (bands at 58 k-points) on 16 vCPUs (AMD EPYC).", "r²SCAN+SOC single point with band energies (20 atoms, 24 k-points, with a search for the band edges over many further k-points): 19 s on 16 vCPUs (AMD EPYC).", "Together these used 28 vCPU-minutes.", "Of these, the runs added for a study of the band edges with spin–orbit coupling (methods run: r²SCAN, r²SCAN+SOC) used 13 vCPU-minutes.", "A calculation may also rest on runs that weren't added for it."]}}